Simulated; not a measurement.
{"series": "recombinative desorption, as the crystal changes (reaction: NH₂* + H* → NH₃(g); face: (0001)-2×2 with N adatoms; cover of the other sites: H; site: an adatom and the nearest rest atom)", "what_changes": "the crystal", "about": "These values are gathered from the members' own records, and the series may have further members that aren't given here. A pair of members is compared in the methods that have both. The methods disagree on it if two put it in opposite orders, each by more than any stated margin, and it's otherwise too close to tell if one is within that margin. Signs are counted likewise. A percentage is null where the mean size is within the margin. Agreement between methods doesn't show that they're right.", "quantities": [{"quantity": "the barrier from the lowest earlier minimum on the surface to the saddle, in eV", "methods_and_checks": ["Plane-wave PAW DFT on slabs in the DFT code, with no zero-point terms. A learned potential proposed the structures, r²SCAN+rVV10 converged them, and any other method is a single point on those. This sort of step missed our check against measurements. Against 6 measured barriers to the desorption of H₂ from Si, Ge and diamond, and of HCl and HBr from Ge, with zero-point terms added and the lowest of our mechanisms for each, r²SCAN+rVV10 was off by 0.33 eV on average (15% of their mean size), and too high in 4. On the same structures the error was 0.34 eV (15%) in HSE06-D3(BJ), 0.43 eV (19%) in rev-vdW-DF2, 0.49 eV (21%) in RPBE. Of 8 differences over 0.3 eV between those cases, r²SCAN+rVV10 had the right sign in 8, and was off by 0.63 eV (39%) on average. Most of the references rest on desorption peaks with an assumed prefactor, and are uncertain by about 15%. The largest misses, on diamond, are each for one mechanism. RPBE has no dispersion term, so can put a state that dispersion binds, as it does a large adsorbed molecule, far too high. The methods' agreement is therefore also counted without it."], "members": [{"member": "GaN, at an adatom and the nearest rest atom (N–H and Ga–NH₂)", "r²SCAN+rVV10": 1.86, "HSE06-D3(BJ)": 1.92, "rev-vdW-DF2": 1.7, "RPBE": 1.71, "ωB97M-V": 2.11}, {"member": "InN, at an adatom and the nearest rest atom (N–H and In–NH₂)", "note": "Its own record lists a doubt.", "r²SCAN+rVV10": 1.92, "HSE06-D3(BJ)": 1.98, "rev-vdW-DF2": 1.69, "RPBE": 1.66}], "agreement": {"margin": 0.03, "all methods but RPBE": {"on_each_member's_sign": {"agree": 2, "disagree": 0}, "on_each_pair's_order": {"agree": 0, "disagree": 0, "too_close_to_tell": 1}}, "all methods": {"on_each_member's_sign": {"agree": 2, "disagree": 0}, "on_each_pair's_order": {"agree": 0, "disagree": 1}}, "HSE06-D3(BJ) against r²SCAN+rVV10": {"on_each_member's_sign": {"agree": 2, "disagree": 0}, "on_each_pair's_order": {"agree": 1, "disagree": 0}, "mean_difference": 0.06, "mean_absolute_difference_as_percent_of_the_mean_size": 3.2, "mean_absolute_difference_in_changes_between_members_as_percent_of_their_mean_size": 0.0}, "rev-vdW-DF2 against r²SCAN+rVV10": {"on_each_member's_sign": {"agree": 2, "disagree": 0}, "on_each_pair's_order": {"agree": 0, "disagree": 0, "too_close_to_tell": 1}, "mean_difference": -0.195, "mean_absolute_difference_as_percent_of_the_mean_size": 10.3, "mean_absolute_difference_in_changes_between_members_as_percent_of_their_mean_size": 116.7}, "RPBE against r²SCAN+rVV10": {"on_each_member's_sign": {"agree": 2, "disagree": 0}, "on_each_pair's_order": {"agree": 0, "disagree": 1}, "mean_difference": -0.205, "mean_absolute_difference_as_percent_of_the_mean_size": 10.8, "mean_absolute_difference_in_changes_between_members_as_percent_of_their_mean_size": 183.3}}}, {"quantity": "the largest rise on the whole way from the reactants to the products, any desorption included, in eV", "methods_and_checks": ["Plane-wave PAW DFT on slabs in the DFT code, with no zero-point terms. A learned potential proposed the structures, r²SCAN+rVV10 converged them, and any other method is a single point on those. This sort of step missed our check against measurements. Against 6 measured barriers to the desorption of H₂ from Si, Ge and diamond, and of HCl and HBr from Ge, with zero-point terms added and the lowest of our mechanisms for each, r²SCAN+rVV10 was off by 0.33 eV on average (15% of their mean size), and too high in 4. On the same structures the error was 0.34 eV (15%) in HSE06-D3(BJ), 0.43 eV (19%) in rev-vdW-DF2, 0.49 eV (21%) in RPBE. Of 8 differences over 0.3 eV between those cases, r²SCAN+rVV10 had the right sign in 8, and was off by 0.63 eV (39%) on average. Most of the references rest on desorption peaks with an assumed prefactor, and are uncertain by about 15%. The largest misses, on diamond, are each for one mechanism. RPBE has no dispersion term, so can put a state that dispersion binds, as it does a large adsorbed molecule, far too high. The methods' agreement is therefore also counted without it."], "members": [{"member": "GaN, at an adatom and the nearest rest atom (N–H and Ga–NH₂)", "r²SCAN+rVV10": 3.22, "HSE06-D3(BJ)": 3.23, "rev-vdW-DF2": 2.92, "RPBE": 2.4, "ωB97M-V": 3.35}, {"member": "InN, at an adatom and the nearest rest atom (N–H and In–NH₂)", "note": "Its own record lists a doubt.", "r²SCAN+rVV10": 2.8, "HSE06-D3(BJ)": 2.86, "rev-vdW-DF2": 2.42, "RPBE": 1.91}], "agreement": {"margin": 0.03, "all methods but RPBE": {"on_each_member's_sign": {"agree": 2, "disagree": 0}, "on_each_pair's_order": {"agree": 1, "disagree": 0}}, "all methods": {"on_each_member's_sign": {"agree": 2, "disagree": 0}, "on_each_pair's_order": {"agree": 1, "disagree": 0}}, "HSE06-D3(BJ) against r²SCAN+rVV10": {"on_each_member's_sign": {"agree": 2, "disagree": 0}, "on_each_pair's_order": {"agree": 1, "disagree": 0}, "mean_difference": 0.035, "mean_absolute_difference_as_percent_of_the_mean_size": 1.2, "mean_absolute_difference_in_changes_between_members_as_percent_of_their_mean_size": 11.9}, "rev-vdW-DF2 against r²SCAN+rVV10": {"on_each_member's_sign": {"agree": 2, "disagree": 0}, "on_each_pair's_order": {"agree": 1, "disagree": 0}, "mean_difference": -0.34, "mean_absolute_difference_as_percent_of_the_mean_size": 11.3, "mean_absolute_difference_in_changes_between_members_as_percent_of_their_mean_size": 19.0}, "RPBE against r²SCAN+rVV10": {"on_each_member's_sign": {"agree": 2, "disagree": 0}, "on_each_pair's_order": {"agree": 1, "disagree": 0}, "mean_difference": -0.855, "mean_absolute_difference_as_percent_of_the_mean_size": 28.4, "mean_absolute_difference_in_changes_between_members_as_percent_of_their_mean_size": 16.7}}}, {"quantity": "the reaction energy, in eV", "methods_and_checks": ["Plane-wave PAW DFT on slabs in the DFT code, with no zero-point terms. A learned potential proposed the structures, r²SCAN+rVV10 converged them, and any other method is a single point on those. This sort of step missed our check against measurements. Against 6 measured barriers to the desorption of H₂ from Si, Ge and diamond, and of HCl and HBr from Ge, with zero-point terms added and the lowest of our mechanisms for each, r²SCAN+rVV10 was off by 0.33 eV on average (15% of their mean size), and too high in 4. On the same structures the error was 0.34 eV (15%) in HSE06-D3(BJ), 0.43 eV (19%) in rev-vdW-DF2, 0.49 eV (21%) in RPBE. Of 8 differences over 0.3 eV between those cases, r²SCAN+rVV10 had the right sign in 8, and was off by 0.63 eV (39%) on average. Most of the references rest on desorption peaks with an assumed prefactor, and are uncertain by about 15%. The largest misses, on diamond, are each for one mechanism. RPBE has no dispersion term, so can put a state that dispersion binds, as it does a large adsorbed molecule, far too high. The methods' agreement is therefore also counted without it."], "members": [{"member": "GaN, at an adatom and the nearest rest atom (N–H and Ga–NH₂)", "r²SCAN+rVV10": 3.22, "HSE06-D3(BJ)": 3.23, "rev-vdW-DF2": 2.92, "RPBE": 2.4, "ωB97M-V": 3.35}, {"member": "InN, at an adatom and the nearest rest atom (N–H and In–NH₂)", "note": "Its own record lists a doubt.", "r²SCAN+rVV10": 2.8, "HSE06-D3(BJ)": 2.86, "rev-vdW-DF2": 2.42, "RPBE": 1.91}], "agreement": {"margin": 0.03, "all methods but RPBE": {"on_each_member's_sign": {"agree": 2, "disagree": 0}, "on_each_pair's_order": {"agree": 1, "disagree": 0}}, "all methods": {"on_each_member's_sign": {"agree": 2, "disagree": 0}, "on_each_pair's_order": {"agree": 1, "disagree": 0}}, "HSE06-D3(BJ) against r²SCAN+rVV10": {"on_each_member's_sign": {"agree": 2, "disagree": 0}, "on_each_pair's_order": {"agree": 1, "disagree": 0}, "mean_difference": 0.035, "mean_absolute_difference_as_percent_of_the_mean_size": 1.2, "mean_absolute_difference_in_changes_between_members_as_percent_of_their_mean_size": 11.9}, "rev-vdW-DF2 against r²SCAN+rVV10": {"on_each_member's_sign": {"agree": 2, "disagree": 0}, "on_each_pair's_order": {"agree": 1, "disagree": 0}, "mean_difference": -0.34, "mean_absolute_difference_as_percent_of_the_mean_size": 11.3, "mean_absolute_difference_in_changes_between_members_as_percent_of_their_mean_size": 19.0}, "RPBE against r²SCAN+rVV10": {"on_each_member's_sign": {"agree": 2, "disagree": 0}, "on_each_pair's_order": {"agree": 1, "disagree": 0}, "mean_difference": -0.855, "mean_absolute_difference_as_percent_of_the_mean_size": 28.4, "mean_absolute_difference_in_changes_between_members_as_percent_of_their_mean_size": 16.7}}}]}